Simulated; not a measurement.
{"material": "Al0.75Sc0.25N with B on 12.5% of the cation sites, stress-free", "wanted": "its permittivity, stiffness and piezoelectric constants", "series": ["Wurtzites with 6 B on cation sites, in a cell of 48 formula units, stress-free: the host changes", "Al0.75Sc0.25N with n B on cation sites, in a cell of 48 formula units, stress-free: the number n changes", "Al0.75Sc0.25N with 6 X on cation sites, in a cell of 48 formula units, stress-free: the element X changes"], "method": "Plane-wave PAW DFT in our DFT code, at 0 K, in a neutral periodic cell of 48 formula units, Al30Sc12B6N48, with a smooth cutoff centred at 570 eV (510 in HSE06). Structures were searched with the learned potential PET-MAD, and relaxed on the forces of r²SCAN+rVV10. The cations are in one fixed quasi-random arrangement. The cell's a and c are relaxed, and it keeps its hexagonal shape. Values in r²SCAN, PBEsol, LDA and HSE06 are each relaxed again in that functional, on its own lattice. Gaps are between the last filled and the first empty level on four k-points that include Γ, after a search for lower electronic states. Optical permittivities and Born charges are by perturbation theory, on k-points that our DFT code refines. The ions' harmonic response, the stiffness and the Berry phases are by finite differences on the k-point (¼, ¼, ¼), and in HSE06 on those four points.", "definitions": "Permittivities are relative and at fixed strain, stiffnesses are at fixed field, and piezoelectric constants are the proper ones. All are those of one domain, with no part from moving walls, hopping defects or a change of phase. Axis 3 is c, from a cation to the anion that it bonds along c, and the tensors are averaged about it. d33f = e33/C33 and e31f = e31 − e33·C13/C33 are a clamped film's, kt² = e33²/(e33² + ε₀·ε33·C33), and the sound speed is the longitudinal one at open circuit. The effective polar frequency is that at which one vibration with all the Born charges' strength would give the ions' part of the permittivity. The shifts are means along axis 3, for a field or a strain along it, and linearity is tested only there. Coordinations are Hoppe's effective ones.", "known_errors": ["Mean errors of r²SCAN+rVV10 against measurements at room temperature, with marks that were set beforehand: undoped wurtzites' stiffness, 5% on 15 values (mark 10%); undoped wurtzites' piezoelectric constants, 17% on 6 values (mark 20%); undoped wurtzites' static permittivity, 8% on 5 values (mark 15%); AlScN's stiffness, 5% on 14 values (mark 10%) and 8% on 6 changes with doping (mark 50%); AlScN's piezoelectric constants e, 10% on 11 values (mark 20%) and 22% on 2 changes with doping (mark 50%); AlScN's piezoelectric constants d, 13% on 7 values (mark 30%); d33 in wurtzite alloys other than AlScN, 57% on 4 values (mark 30%), which misses; their gain in d33, 37% on 6 changes with doping (mark 50%); AlN alloys' coupling, 36% on 7 values (mark 30%) and 65% on 2 changes with doping (mark 50%), which misses; AlN alloys' sound speed, 6% on 5 values (mark 7%) and 20% on 3 changes with doping (mark 50%); AlN alloys' static permittivity, 19% on 8 values (mark 20%); wurtzites' optical permittivity, 12% on 11 values (mark 10%) and 37% on 5 changes with doping (mark 50%), which misses.", "For AlN and its alloys alone, the sizes were off by these amounts: static permittivity −35 to +15% (9 values); constants e −13 to +24% (14 values); constants d −22 to +28% (9 values); coupling −4 to +94% (7 values); stiffness −16 to +14% (19 values); optical permittivity −6 to −3% (3 values).", "Most alloys' measured values are films' or resonators', and laboratories differ by up to about half, so that error may not all be the method's. Strained films, GaN's piezoelectric constants and hosts other than AlN, GaN and ZnO weren't checked against measurements.", "Against denser k-meshes, in three alloys, the semilocal permittivities, stiffnesses and e33 moved by 0.2% at most, and the shears' e by under 2%.", "In 8 polar cells VASP, along our DFT code's patterns of shifts, differed on average by 12.6% in the ions' part of ε33, 1.2% in e33 and 0.3% in C33.", "In 12 nitride alloys, the standard deviation between two or three quasi-random arrangements was 0 to 8% in e33, 1 to 12% in d33f and 0 to 5% in ε33."], "phases": {"wurtzite": {"static_permittivity_33": {"r²SCAN+rVV10": 14.0, "r²SCAN": 13.97, "PBEsol": 15.2, "LDA": 15.07, "HSE06": 13.82}, "static_permittivity_11": {"r²SCAN+rVV10": 10.6, "r²SCAN": 10.58, "PBEsol": 11.52, "LDA": 11.47, "HSE06": 10.34}, "optical_permittivity_33": {"r²SCAN+rVV10": 5.2, "r²SCAN": 5.18, "PBEsol": 5.72, "LDA": 5.66, "HSE06": 4.95}, "optical_permittivity_11": {"r²SCAN+rVV10": 5.01, "r²SCAN": 4.99, "PBEsol": 5.49, "LDA": 5.45, "HSE06": 4.77}, "e33_C_per_m2": {"r²SCAN+rVV10": 2.77, "r²SCAN": 2.67, "PBEsol": 2.99, "LDA": 3.16, "HSE06": 2.8}, "e31_C_per_m2": {"r²SCAN+rVV10": -0.64, "r²SCAN": -0.61, "PBEsol": -0.65, "LDA": -0.67, "HSE06": -0.64}, "e15_C_per_m2": {"r²SCAN+rVV10": -0.22, "r²SCAN": -0.21, "PBEsol": -0.22, "LDA": -0.22, "HSE06": -0.21}, "d33_pm_per_V": {"r²SCAN+rVV10": 19.9, "r²SCAN": 18.6, "PBEsol": 25.6, "LDA": 26.9, "HSE06": 20.4}, "d31_pm_per_V": {"r²SCAN+rVV10": -7.1, "r²SCAN": -6.6, "PBEsol": -9.0, "LDA": -9.3, "HSE06": -7.2}, "d15_pm_per_V": {"r²SCAN+rVV10": -2.0, "r²SCAN": -1.9, "PBEsol": -2.2, "LDA": -2.1, "HSE06": -2.0}, "d33f_pm_per_V": {"r²SCAN+rVV10": 12.06, "r²SCAN": 11.47, "PBEsol": 14.69, "LDA": 15.2, "HSE06": 12.29}, "e31f_C_per_m2": {"r²SCAN+rVV10": -2.18, "r²SCAN": -2.05, "PBEsol": -2.47, "LDA": -2.65, "HSE06": -2.21}, "thickness_coupling_kt2_percent": {"r²SCAN+rVV10": 21.3, "r²SCAN": 19.8, "PBEsol": 24.6, "LDA": 26.4, "HSE06": 22.0}, "C33_GPa": {"r²SCAN+rVV10": 230, "r²SCAN": 233, "PBEsol": 204, "LDA": 208, "HSE06": 228}, "C11_GPa": {"r²SCAN+rVV10": 305, "r²SCAN": 303, "PBEsol": 286, "LDA": 298, "HSE06": 306}, "C12_GPa": {"r²SCAN+rVV10": 146, "r²SCAN": 142, "PBEsol": 140, "LDA": 149, "HSE06": 145}, "C13_GPa": {"r²SCAN+rVV10": 128, "r²SCAN": 126, "PBEsol": 124, "LDA": 130, "HSE06": 128}, "C44_GPa": {"r²SCAN+rVV10": 108, "r²SCAN": 107, "PBEsol": 100, "LDA": 104, "HSE06": 110}, "sound_speed_along_c_km_per_s": {"r²SCAN+rVV10": 9.33, "r²SCAN": 9.34, "PBEsol": 8.98, "LDA": 9.06, "HSE06": 9.33}, "gap_eV": {"r²SCAN+rVV10": 2.43, "r²SCAN": 2.45, "PBEsol": 2.04, "LDA": 1.99, "HSE06": 3.3}, "lattice_constants_A": {"r²SCAN+rVV10": [3.199, 4.857], "r²SCAN": [3.202, 4.873], "PBEsol": [3.204, 4.843], "LDA": [3.18, 4.794], "HSE06": [3.2, 4.853]}, "what_explains_them_in_r²SCAN+rVV10": {"c_over_a": 1.518, "mean_u": 0.3897, "least_and_most_buckling_of_a_column_A": [0.24, 0.85], "volume_per_cation_site_A3": 21.51, "density_g_per_cm3": 3.354, "by_element": {"Al": {"coordination": 4.0, "bond_A": 1.895, "bader_charge_e": 2.49, "born_charge_11_33_e": [2.63, 2.77], "shift_against_N_pm_per_MV_per_cm": 0.28, "shift_against_N_pm_per_percent_of_strain": 1.18}, "B": {"coordination": 3.1, "bond_A": 1.526, "bader_charge_e": 2.25, "born_charge_11_33_e": [2.24, 2.65], "shift_against_N_pm_per_MV_per_cm": 0.19, "shift_against_N_pm_per_percent_of_strain": 0.43}, "Sc": {"coordination": 4.0, "bond_A": 2.085, "bader_charge_e": 1.89, "born_charge_11_33_e": [3.14, 3.37], "shift_against_N_pm_per_MV_per_cm": 0.57, "shift_against_N_pm_per_percent_of_strain": 2.65}, "N": {"coordination": 3.0, "bond_A": 1.804, "bader_charge_e": -2.31, "born_charge_11_33_e": [-2.71, -2.9]}}, "largest_shear_stress_that_the_held_shape_leaves_GPa": 4.5, "effective_polar_frequency_11_33_per_cm": [579, 494], "ions'_part_of_the_permittivity_33": {"linear": 8.8, "between fields of ±1 MV/cm": 8.78}, "with_the_ions_clamped": {"e33_C_per_m2": -0.49, "C33_GPa": 420}, "ions'_part_of_e33_C_per_m2": {"linear": 3.26, "between strains of ±0.5%": 3.27}}}}, "changes": {"from": "AlN with Sc on 25% of the cation sites, stress-free", "the wurtzite phase's static permittivity along c": {"r²SCAN+rVV10": 2.03, "r²SCAN": 1.99, "PBEsol": 2.4, "LDA": 2.49, "HSE06": 1.96, "methods_agree_on_the_sign": "yes"}, "the wurtzite phase's e33, in C/m²": {"r²SCAN+rVV10": 0.52, "r²SCAN": 0.5, "PBEsol": 0.63, "LDA": 0.67, "HSE06": 0.53, "methods_agree_on_the_sign": "yes"}, "the wurtzite phase's d33 with its plane clamped, in pm/V": {"r²SCAN+rVV10": 3.0, "r²SCAN": 2.81, "PBEsol": 4.14, "LDA": 4.36, "HSE06": 3.09, "methods_agree_on_the_sign": "yes"}, "the wurtzite phase's thickness coupling kt², in %": {"r²SCAN+rVV10": 5.2, "r²SCAN": 4.8, "PBEsol": 6.6, "LDA": 6.9, "HSE06": 5.4, "methods_agree_on_the_sign": "yes"}, "the wurtzite phase's C33, in GPa": {"r²SCAN+rVV10": -18, "r²SCAN": -18, "PBEsol": -20, "LDA": -22, "HSE06": -18, "methods_agree_on_the_sign": "yes"}}, "r²SCAN+rVV10_structure_of_the_wurtzite_phase": {"cell_A": [[9.596, 0.0, 0.0], [0.0, 11.08, 0.0], [0.0, 0.0, 9.713]], "fractional_positions": {"Al": "0.9996 0.0021 0.0044; 0.1672 0.2520 0.9901; 0.0082 0.1676 0.2541; 0.1609 0.3963 0.2404; 0.9984 0.0021 0.5072; 0.9935 0.1810 0.7486; 0.0010 0.4861 0.9685; 0.1608 0.9219 0.2555; 0.0102 0.5021 0.4897; 0.1587 0.7517 0.5013; 0.9973 0.6618 0.7335; 0.1625 0.9264 0.7509; 0.3397 0.1714 0.2670; 0.5088 0.4087 0.2559; 0.5270 0.2493 0.4993; 0.3257 0.4920 0.9985; 0.4926 0.7422 0.0017; 0.5059 0.9142 0.2605; 0.5101 0.7440 0.5138; 0.5037 0.9064 0.7496; 0.8451 0.2439 0.9964; 0.6792 0.1572 0.2544; 0.6743 0.9943 0.5087; 0.8385 0.2608 0.5018; 0.6792 0.1618 0.7502; 0.8422 0.7347 0.0091; 0.8427 0.9102 0.2628; 0.7004 0.5051 0.5112; 0.6857 0.6571 0.7640; 0.8452 0.9133 0.7500", "B": "0.1085 0.2753 0.5159; 0.1672 0.4214 0.7365; 0.0085 0.7089 0.2743; 0.8061 0.3925 0.7738; 0.6185 0.5270 0.0231; 0.7978 0.7693 0.5272", "Sc": "0.1433 0.7472 0.9909; 0.3357 0.0085 0.9936; 0.5129 0.2610 0.9935; 0.3371 0.9979 0.4880; 0.3260 0.1857 0.7108; 0.5211 0.4229 0.7374; 0.3188 0.6617 0.2480; 0.3233 0.4736 0.4864; 0.3158 0.6507 0.7331; 0.6766 0.9877 0.9943; 0.8414 0.4196 0.2228; 0.6769 0.6714 0.2513", "N": "0.9969 0.0034 0.2031; 0.1751 0.2353 0.1852; 0.0095 0.1763 0.4545; 0.1404 0.3824 0.4312; 0.9973 0.0130 0.6971; 0.1315 0.2801 0.6671; 0.0058 0.1638 0.9403; 0.1695 0.4115 0.9075; 0.0219 0.4786 0.1566; 0.1375 0.7591 0.2069; 0.0223 0.6580 0.4123; 0.1488 0.9140 0.4469; 0.0656 0.5161 0.6734; 0.1477 0.7658 0.6977; 0.9759 0.6478 0.9211; 0.1576 0.9263 0.9442; 0.3371 0.0003 0.2234; 0.5127 0.2429 0.2096; 0.3562 0.1803 0.4617; 0.5356 0.4197 0.4538; 0.3375 0.9918 0.7045; 0.5266 0.2462 0.6954; 0.3323 0.1846 0.9287; 0.5139 0.4501 0.9528; 0.3334 0.4742 0.2064; 0.4962 0.7566 0.1966; 0.3365 0.6695 0.4709; 0.5201 0.9043 0.4548; 0.3214 0.4601 0.6954; 0.5166 0.7347 0.7073; 0.3283 0.6571 0.9618; 0.5006 0.8988 0.9412; 0.6753 0.9895 0.2101; 0.8402 0.2349 0.1902; 0.6883 0.1588 0.4504; 0.8459 0.4211 0.4385; 0.6748 0.9941 0.7053; 0.8279 0.2684 0.6980; 0.6852 0.1639 0.9410; 0.8442 0.3969 0.9171; 0.6478 0.5011 0.1688; 0.8708 0.7468 0.2035; 0.6927 0.6785 0.4677; 0.8322 0.8952 0.4616; 0.7234 0.4951 0.7045; 0.8326 0.7526 0.6763; 0.6647 0.6520 0.9667; 0.8546 0.8955 0.9430"}}, "run_times": ["one phase's search with PET-MAD, and its r²SCAN+rVV10 relaxations in our DFT code, 2 runs (96 atoms): 165 to 334 s each on 8 vCPUs (AMD EPYC).", "r²SCAN+rVV10 relaxations and responses to fields and strains, for 1 phase, in our DFT code (96 atoms): 946 s on 16 vCPUs (AMD EPYC).", "the phases relaxed again in r²SCAN, in our DFT code, with steps from PET-MAD (96 atoms): 58 s on 8 vCPUs (AMD EPYC).", "r²SCAN relaxations and responses to fields and strains, for 1 phase, in our DFT code (96 atoms): 608 s on 16 vCPUs (AMD EPYC).", "the phases relaxed again in PBEsol, in our DFT code, with steps from PET-MAD (96 atoms): 47 s on 8 vCPUs (AMD EPYC).", "PBEsol relaxations and responses to fields and strains, for 1 phase, in our DFT code (96 atoms): 405 s on 16 vCPUs (AMD EPYC).", "the phases relaxed again in LDA, in our DFT code, with steps from PET-MAD (96 atoms): 41 s on 8 vCPUs (Intel Xeon).", "LDA relaxations and responses to fields and strains, for 1 phase, in our DFT code (96 atoms): 372 s on 16 vCPUs (AMD EPYC).", "HSE06 relaxations and responses to fields and strains, for 1 phase, in our DFT code (96 atoms): 127 s on one H200."]}